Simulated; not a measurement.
{"formula": "FeSn(BO3)2", "space_group": "P-1", "property": "band gap and magnetic moments under pressure", "method": {"name": "r²SCAN+U (U = 2.5 eV on Fe), from cells of slightly less and more volume with the shape and atoms relaxed, at 0 K", "program": "dft", "known_error": "In our tests of r²SCAN on nine mostly stiff crystals without moments, the gap's dE/d ln V was on average 1.0 eV from the measured one and its dE/dP 7 meV per GPa, though a soft crystal's error per GPa can be many times that, and those tests say nothing of a magnet's slopes."}, "notes": ["The slopes leave out spin–orbit coupling, which can change them.", "The remaining notes are on the crystal's structure and ground state.", "The crystal's structure is within 0.1 Å of space group R-3.", "In our tests on oxides, the gap in r²SCAN with a U missed measured ones by 0.5 eV on average, and was about as often too wide as too narrow.", "r²SCAN+U can choose the wrong magnetic order, or give one to a crystal that really has none.", "With a U, an order of the d orbitals can distort a crystal far more than it really does."], "caution": "Some of these results are doubtful; see the notes after them.", "values": {"gap_slope_with_pressure_meV_per_GPa": null, "gap_slope_with_log_volume_eV": null, "least_direct_gap_slope_with_log_volume_eV": null, "log_moment_slope_with_log_volume": 0.02, "hydrostatic_bulk_modulus_GPa": 156}, "structure": {"cell": {"a": 4.731, "b": 4.749, "c": 5.739, "alpha": 90.47, "beta": 113.99, "gamma": 119.7}, "sites": [["Fe", "1a", 0, 0, 0], ["Sn", "1g", 0, 0.5, 0.5], ["B", "2i", 0.4921, 0.2462, 0.7396], ["O", "2i", 0.2072, 0.9544, 0.742], ["O", "2i", 0.2133, 0.7464, 0.2599], ["O", "2i", 0.4835, 0.5314, 0.7401]], "relaxed_in": "r²SCAN+U (U = 2.5 eV on Fe)", "starting_structure": "a calculated one, made by putting other elements into a structure from the Materials Project or the Crystallography Open Database and relaxing it with the learned potential PET-OMat"}, "ground_state": {"method": "r²SCAN+U", "program": "dft", "energy_above_hull_meV_per_atom": 0, "band_gap_eV": 2.47, "band_gap_with_spin_orbit_eV": 2.47, "magnetic_order": "antiferromagnetic"}, "notes_on_the_results": {"notes": ["With 2% less and more volume (steps of 0.02 in ln V), and the shape and atoms relaxed, in the same magnetic order, the pressure changes by +3.27 and −2.95 GPa, which is a bulk modulus of 156 GPa. Each 1% of volume changes a by 0.21%, b by 0.23% and c by 0.46%, and the angles too.", "The r²SCAN+U gap changes by +39 meV when squeezed and by −29 meV when stretched. Those make no single slope. The squeezed side alone gives a dE/d ln V of −1.94 eV and the stretched side −1.45, and neither counts as a result.", "The least direct gap changes by +38 meV when squeezed and by −28 meV when stretched. Those make no single slope. The squeezed side alone gives a dE/d ln V of −1.91 eV and the stretched side −1.42, and neither counts as a result.", "The integral of the spin density's size, which is 0.40 μB per atom, changes by −0.03% when squeezed and by +0.03% when stretched, so d ln m/d ln V is 0.02.", "The remaining notes are on the crystal's structure and ground state.", "The crystal's relaxation began in space group R-3 with 10 atoms in the primitive cell, and didn't keep that symmetry."]}, "run_times": {"this_property": ["r²SCAN+U relaxation in a fixed cell, 9 runs (20 atoms, 200 k-points, spin-polarised): from 45 s (2 steps) to 2.2 min (5 steps) on 16 vCPUs (AMD EPYC), summing to 13 min.", "r²SCAN+U single point with band energies, 3 runs (20 atoms, 200 k-points, bands at 94 k-points, spin-polarised): 28 to 42 s each on 16 vCPUs (AMD EPYC), summing to 1.8 min.", "Together these used 4.0 vCPU-hours."]}}